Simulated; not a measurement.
{"formula": "PbO2", "space_group": "P4_2/mnm", "property": "relaxed structure and ground state", "method": {"name": "LDA", "program": "dft", "in_general": "The crystal is relaxed with density functional theory in a plane-wave PAW code, using LDA, the local density approximation, with spin. DFT starts from a learned potential's guess (PET-MAD or PET-OMat) where that lies near the starting structure, and from the starting structure too where the guess goes far. A few collinear magnetic orders are tried wherever a moment survives, and the relaxation keeps the starting symmetry unless such an order lowers it. All this is at 0 K, for perfectly ordered crystals, without zero-point energy, spin–orbit coupling, a Hubbard U or long-range dispersion forces.", "caveats": ["Its PAW files were made for PBE, and in tests two programs' LDA formation energies typically differed by 0.01 eV per atom, and by 0.02 in oxides."]}, "values": {"volume_Å3_per_atom": 13.77, "density_g_per_cm3": 9.62, "formation_energy_eV_per_atom": -1.104, "band_gap_eV": 0.0, "magnetic_order": "none"}, "structure": {"cell": {"a": 4.936, "c": 3.39}, "sites": [["Pb", "2a", 0, 0, 0], ["O", "4f", 0.3074, 0.3074, 0]], "relaxed_in": "LDA", "starting_structure": "a measured one from the Crystallography Open Database", "before_relaxation": {"space_group": "P4_2/mnm", "cell": {"a": 4.958, "c": 3.388}, "sites": [["Pb", "2a", 0, 0, 0], ["O", "4f", 0.3072, 0.3072, 0]]}}, "measured": ["Measured at an unlisted temperature: a = 4.958 Å and c = 3.388 Å (Bolzan et al., Acta Crystallographica B, 1997; COD 9014175). The relaxed volume is 0.8% smaller. In the measured cell, the relaxed fractional coordinates put every atom within 0.01 Å of its measured place."], "notes_on_the_results": {"notes": ["Relaxed PbO₂: space group P4_2/mnm, 6 atoms in the primitive cell, 13.77 Å³ per atom, 9.62 g/cm³", "Neighbours: Pb has 6 O (2 at 2.15 and 4 at 2.16 Å) [PbO₆ octahedron, angles 77 to 103°]. O has 3 Pb (1 at 2.15 and 2 at 2.16 Å). The shortest Pb–Pb distance is 3.39 Å.", "Formation energy: −1.104 eV per atom, from fcc Pb (space group Fm-3m) and O₂ molecules.", "Magnetism: no moments survive from a start with parallel spins.", "Band gap (LDA): none, or under 0.05 eV, as the valence and conduction bands touch or nearly do. The density of states at the Fermi level, averaged over about 0.1 eV, is 0.06 per eV per atom."]}, "run_times": {"this_calculation": ["LDA single point, 4 runs (6 atoms): from 5 s (175 k-points, spin-polarised) to 6 s (144 k-points, spin-polarised, light settings) on 4 vCPUs (Intel Xeon), summing to 22 s.", "LDA relaxation (6 atoms, 216 k-points, 6 steps): 7 s on 4 vCPUs (Intel Xeon).", "LDA single point with band energies, 4 runs (6 atoms, 300 k-points): from 5 s (bands at 17 k-points) to 15 s (bands at 777 k-points) on 4 vCPUs (Intel Xeon), summing to 35 s.", "Together these used 4.3 vCPU-minutes."]}}